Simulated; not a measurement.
{"formula": "CaPdCuGe2", "space_group": "I-4m2", "property": "relaxed structure and formation energy", "method": {"name": "r²SCAN", "program": "dft", "known_error": "On alloys and other crystals with few anions or none in our tests, it missed measured formation enthalpies by 0.05 eV per atom and volumes by 1.5% on average. Its competing phases and elements may have used any of our builds. Put on one zero, their energies agreed within 0.13 meV per atom in nine of ten, but about one magnetic run in fifty ended in another state."}, "notes": ["A learned potential took the relaxation's first steps, and DFT finished it. No distortion of lower symmetry was looked for, except any that an order of spins or orbitals brings, so the crystal may be unstable against one.", "The hull is built from a list of measured and predicted phases of these elements, in the same method. Most of those were relaxed by a learned potential and then loosely by DFT, which in a few left the potential's cell as it was.", "In our tests the cohesive energies of 22 transition metals missed by 0.4 eV per atom on average, and a compound carries its elements' errors in proportion.", "The states at the Fermi level are averaged over about 0.1 eV.", "The formation energy is relative to fcc Ca, fcc Pd (ferromagnetic in r²SCAN, unlike the real metal; the moments lower that metal by about 10 meV per Pd atom), fcc Cu and diamond Ge.", "Our list of phases has no other structure of this formula, so none was compared."], "values": {"formation_energy_eV_per_atom": -0.558, "energy_above_hull_meV_per_atom": 13, "cohesive_energy_eV_per_atom": 4.13, "band_gap_eV": 0.0, "states_at_fermi_level_per_eV_per_atom": 0.43, "unenhanced_sommerfeld_coefficient_mJ_per_K2_per_mol_of_atoms": 1.01, "density_g_per_cm3": 6.53, "volume_Å3_per_atom": 18.08, "magnetic_order": "none", "dimensions_of_bonding": 3, "is_polar": false, "nearest_neighbours_Å": {"Cu–Ge": 2.47, "Pd–Ge": 2.47, "Ca–Ge": 3.23}, "neighbours": {"Ca": "8 Ge at 3.23 Å, 4 Pd at 3.30 Å and 4 Cu at 3.30 Å [2 more Ge at 3.84 Å]", "Pd": "4 Ge at 2.47 Å, 4 Cu at 2.98 Å and 4 Ca at 3.30 Å", "Cu": "4 Ge at 2.47 Å, 4 Pd at 2.98 Å and 4 Ca at 3.30 Å", "Ge": "2 Pd at 2.47 Å, 2 Cu at 2.47 Å, 1 Ge at 2.50 Å and 4 Ca at 3.23 Å [1 more Ca at 3.84 Å]"}, "lowest_mixture_of_other_formulas": [{"formula": "CaCu2Ge2", "space_group": "I4/mmm", "share_of_atoms": 0.5, "formation_energy_eV_per_atom": -0.414, "structure_is_from": "the Materials Project"}, {"formula": "CaPd2Ge2", "space_group": "I4/mmm", "share_of_atoms": 0.5, "formation_energy_eV_per_atom": -0.729, "structure_is_from": "the Materials Project"}], "energy_above_that_mixture_meV_per_atom": 13}, "structure": {"cell": {"a": 4.216, "c": 10.175}, "sites": [["Ca", "2a", 0, 0, 0], ["Pd", "2c", 0, 0.5, 0.25], ["Cu", "2d", 0, 0.5, 0.75], ["Ge", "4e", 0, 0, 0.3772]], "relaxed_in": "r²SCAN", "before_relaxation": {"source": "a calculated one from the Alexandria database", "space_group": "I-4m2", "cell": {"a": 4.275, "c": 10.208}, "sites": [["Ca", "2a", 0, 0, 0], ["Pd", "2c", 0, 0.5, 0.25], ["Cu", "2d", 0, 0.5, 0.75], ["Ge", "4e", 0, 0, 0.3766]]}}, "notes_on_the_results": {"notes": ["No lower state came from starting with parallel or opposed spins."]}, "run_times": {"relaxation_and_ground_state": ["The learned potential PET-MAD, first guess at the structure, which DFT may not use (5 atoms): 9 s on 4 vCPUs (Intel Xeon).", "r²SCAN single point, 11 runs: from 8 s (5 atoms, 512 k-points, light settings) to 34 s (10 atoms, 216 k-points, spin-polarised, light settings) on 4 vCPUs (AMD EPYC), summing to 2.7 min.", "r²SCAN single point (10 atoms, 256 k-points, spin-polarised, light settings): 19 s on 16 vCPUs (AMD EPYC).", "r²SCAN relaxation (5 atoms, 512 k-points, 6 steps): 19 s on 4 vCPUs (AMD EPYC).", "r²SCAN single point with band energies (5 atoms, 512 k-points, bands at 210 k-points): 27 s on 4 vCPUs (AMD EPYC).", "Together these used 19 vCPU-minutes."]}}